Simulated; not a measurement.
{"material": "amorphous SiO₂/largely crystalline HfO₂ with an oxide layer of 75% Ti and 25% Eu", "family": "dipole layers between amorphous silica and largely crystalline hafnia", "design": {"dopant": "Eu", "codopant": "Ti", "share": 75}, "added_cations_1e14_per_cm2": {"Eu": 1.81, "Ti": 5.44}, "method": "Learned potentials made this structure. NEP89 quenched the two films, and PET-MAD relaxed them, and then, with every mass set to 25 u, melted the middle of the stack at 5000 K, held it at 3200 K for 4.5 ps, cooled it to 1400 K in 9 ps and then to 100 K, and relaxed it. r²SCAN in VASP at 420 eV (PAW, Γ point, dipole correction) then relaxed it for up to 12 steps, towards 0.12 eV/Å. Atoms tagged 0 stayed where the potentials put them, and those tagged 2 moved as one body. A threshold shift is the vacuum step of a blank, which is the same stack with a layer of HfO₂, less this stack's. The learned potential is poor for open 4f shells, so it melted Y in place of Eu, and only the DFT relaxation tells the two apart. There Eu is trivalent, with its 4f electrons held in the core, so their levels are left out of the gap. Our DFT code has no PAW file of Eu, Gd or Yb with 4f in the core, so VASP calculated these cells. The undoped ones are our DFT code's.", "check_against_measurements": "This method missed its check: for six elements, differences between mean shifts were 0.32 V off, where 0.25 was allowed and predicting no change gives 0.44. That supports a large change's direction, and not its size. The other quantities are unchecked. No measured shift was compared for Eu. Measured with Ti alone, in other stacks: about +0.25 V for 1 nm of its oxide (Maeng et al., Applied Physics Letters 96, 082905, 2010).", "limits": "There is no silicon channel, gate metal or fixed charge, and the layer was put at the interface by hand. The potentials have no explicit long-range electrostatics. PET-MAD's energies favour large dipoles more than r²SCAN's do, so it probably exaggerates differences between layers. The slab's free faces can set its gap. The melt's height is fixed by an assumed volume for each oxide, which the added thickness mostly repeats.", "note": "This is one small glass. Its step scatters from glass to glass by 0.6 to 1.2 V, depending on the layer, so only the mean of many is a prediction. A state's shares are of its weight inside VASP's PAW spheres, and another division would give other shares.", "zero_of_the_shifts": "The blank only adds HfO₂ to HfO₂, which should shift nothing, yet its vacuum step lies 0.26 ± 0.05 V from that of the stack with no layer, for an unknown cause. So the zero of these shifts is unsure by about that much, and those from the blank were mostly more negative than the measured ones. This layer's mean shift is negative from the blank and positive from the stack with no layer, so the calculation doesn't show which way it moves a threshold.", "threshold_shift_of_all_cells_V": {"mean": -0.197, "standard_error": 0.057, "cells": 125, "mean_from_the_stack_with_no_layer": 0.061}, "r2SCAN": {"vacuum_step_hafnia_less_silica_eV": -1.156, "slab_gap_eV": 2.865, "highest_filled_state_shares": {"O": 0.94, "Si": 0.0, "Hf": 0.06, "Ti": 0.0, "Eu": 0.0}, "lowest_empty_state_shares": {"O": 0.1, "Si": 0.0, "Hf": 0.03, "Ti": 0.86, "Eu": 0.01}, "threshold_shift_V": 0.188, "largest_force_left_eV_per_angstrom": 0.136, "dopants": {"Eu": {"effective_coordination_number": 3.94, "oxygen_bond_angstrom": 2.243, "share_of_its_oxygens_on_Si": 0.5, "share_of_its_oxygens_on_Hf": 0.5}, "Ti": {"effective_coordination_number": 4.41, "oxygen_bond_angstrom": 1.872, "share_of_its_oxygens_on_Si": 0.32, "share_of_its_oxygens_on_Hf": 0.5}}, "Si_O_Si_bridges": 42, "oxygens_on_one_Si": 12, "O_O_bonds": 0}, "structure_from_the_learned_potentials": {"cell_angstrom": [10.5, 10.5, 29.0], "elements": "O O O Si O O Si O O Si Si Si O O Si Si O Si O Si O Si Si Si O O Si O Si O O O Si Si O O Si O O Si O O Si O O O O O O O O O O Si O Si Si O O Si O O O O O O O O Si O O O O Hf Hf O O O O O O O O Hf Hf O O Hf O O O Hf O O O O Hf Hf O O O O Hf O Hf O O O Hf O Hf Hf O O O O O Hf Hf Hf O O O Hf Hf O O Hf O Hf O O O Hf O Hf O O O O Hf O Hf O O O O O Ti O O Ti O Eu Eu Ti O Ti O O O Ti O O Ti O O", "tags": "01101111001111000100001000001101110101111011110100001100111001111000101021211221222121121211111111222211122221221211122112212211122222112112221111111111111111111111111", "positions_angstrom": [[9.99, 1.163, 5.278], [6.593, 0.873, 10.929], [10.471, 6.339, 16.541], [6.334, 0.602, 7.068], [10.455, 8.443, 9.201], [7.482, 6.697, 15.298], [10.249, 3.888, 13.749], [0.306, 9.612, 11.39], [8.33, 4.993, 7.771], [7.31, 4.896, 9.035], [10.425, 1.585, 9.13], [4.158, 8.695, 9.675], [8.204, 9.334, 10.661], [0.234, 2.777, 10.177], [10.016, 8.405, 7.659], [2.273, 7.023, 6.888], [2.165, 5.665, 5.99], [6.639, 8.124, 15.418], [5.89, 4.426, 8.355], [10.462, 2.546, 6.068], [2.137, 4.033, 8.06], [7.879, 7.685, 5.845], [4.083, 3.867, 11.196], [8.198, 4.75, 6.154], [9.816, 9.944, 7.158], [5.176, 10.099, 6.516], [4.969, 8.501, 6.738], [7.59, 0.715, 6.05], [7.555, 0.1, 14.025], [6.855, 6.28, 9.746], [8.616, 7.689, 7.283], [4.481, 2.371, 10.684], [10.009, 4.176, 10.535], [9.3, 9.136, 11.878], [2.608, 6.528, 8.414], [8.396, 4.216, 10.119], [9.007, 10.452, 5.833], [3.34, 3.674, 12.606], [3.047, 4.728, 10.318], [7.662, 0.19, 9.906], [4.268, 0.18, 12.319], [3.49, 7.952, 6.294], [5.849, 6.466, 11.019], [9.496, 7.757, 12.644], [8.955, 1.102, 9.597], [1.634, 0.606, 13.506], [8.546, 9.016, 5.082], [10.034, 4.307, 12.162], [6.987, 0.029, 8.433], [0.841, 7.789, 6.938], [8.214, 6.169, 5.311], [1.482, 3.083, 5.707], [4.684, 7.571, 10.734], [4.945, 0.821, 11.004], [6.249, 7.796, 6.0], [5.566, 3.624, 6.956], [2.023, 5.183, 9.184], [6.97, 8.981, 16.75], [1.039, 0.412, 9.261], [2.477, 4.132, 6.475], [10.492, 2.224, 7.65], [2.018, 4.259, 18.157], [4.574, 10.26, 9.826], [2.516, 8.799, 9.86], [5.368, 4.879, 11.323], [5.664, 2.043, 7.268], [4.088, 3.887, 6.328], [4.992, 8.235, 8.327], [1.024, 9.435, 9.944], [6.736, 4.058, 5.907], [0.497, 5.29, 9.807], [9.41, 3.754, 5.724], [3.568, 0.483, 21.905], [6.294, 9.401, 18.51], [2.155, 5.74, 22.39], [8.434, 0.522, 15.316], [2.738, 9.244, 20.191], [8.776, 2.241, 23.869], [8.778, 9.237, 23.87], [7.604, 5.713, 20.349], [1.04, 0.49, 22.104], [6.291, 3.992, 22.105], [0.718, 9.241, 23.916], [6.213, 5.592, 18.8], [10.072, 0.49, 23.497], [9.881, 3.679, 16.935], [5.06, 7.745, 15.406], [2.156, 9.24, 22.39], [3.786, 2.462, 15.347], [8.777, 5.742, 23.872], [6.49, 1.33, 13.861], [8.976, 3.791, 19.859], [7.495, 2.446, 20.295], [8.173, 1.503, 17.714], [7.622, 4.134, 18.242], [3.096, 5.61, 15.165], [3.608, 7.417, 19.786], [6.52, 2.256, 18.565], [8.819, 7.484, 21.912], [3.526, 9.238, 23.863], [8.82, 0.485, 21.913], [0.718, 2.241, 23.917], [0.988, 6.278, 18.271], [7.646, 8.979, 19.955], [8.714, 5.384, 16.576], [6.292, 0.492, 22.104], [3.567, 3.987, 21.906], [1.039, 3.99, 22.102], [4.82, 7.49, 23.491], [4.684, 5.686, 20.124], [7.408, 9.241, 22.397], [2.154, 2.241, 22.389], [9.634, 2.458, 14.141], [5.966, 2.24, 23.918], [7.925, 6.689, 18.002], [2.204, 5.902, 20.185], [0.142, 7.879, 19.056], [4.819, 0.489, 23.49], [10.072, 3.989, 23.496], [0.951, 2.565, 17.848], [2.655, 2.263, 20.237], [1.041, 7.489, 22.103], [6.293, 7.492, 22.106], [3.355, 4.131, 19.759], [4.82, 3.99, 23.49], [5.966, 5.74, 23.918], [2.901, 7.057, 17.836], [10.494, 0.411, 14.555], [5.434, 7.678, 18.93], [7.406, 2.241, 22.396], [3.525, 2.238, 23.86], [3.526, 5.741, 23.861], [0.719, 5.739, 23.916], [10.072, 7.489, 23.496], [0.216, 1.365, 16.346], [8.88, 7.346, 19.728], [3.569, 7.486, 21.905], [2.622, 1.295, 17.866], [6.881, 9.149, 14.172], [8.817, 3.988, 21.913], [7.407, 5.741, 22.398], [5.966, 9.242, 23.918], [3.529, 0.496, 19.649], [5.041, 3.602, 18.832], [8.849, 10.38, 12.964], [2.29, 8.296, 13.405], [5.297, 5.541, 16.996], [3.594, 10.164, 15.223], [2.984, 9.917, 13.481], [1.28, 3.994, 14.25], [5.368, 4.111, 14.202], [3.909, 0.71, 16.583], [4.276, 9.902, 17.905], [7.182, 5.277, 13.597], [0.465, 7.292, 14.201], [4.047, 6.574, 16.334], [6.634, 6.817, 12.356], [8.858, 2.178, 16.219], [0.078, 9.085, 15.092], [10.4, 2.508, 19.454], [9.997, 5.439, 19.342], [3.15, 3.918, 14.357], [5.632, 1.512, 16.733], [5.566, 0.687, 19.49], [5.817, 2.586, 15.055], [9.342, 5.1, 14.441], [7.458, 3.431, 15.647]]}, "structure_after_r2SCAN": {"cell_angstrom": [10.5, 10.5, 29.0], "elements": "O O O Si O O Si O O Si Si Si O O Si Si O Si O Si O Si Si Si O O Si O Si O O O Si Si O O Si O O Si O O Si O O O O O O O O O O Si O Si Si O O Si O O O O O O O O Si O O O O Hf Hf O O O O O O O O Hf Hf O O Hf O O O Hf O O O O Hf Hf O O O O Hf O Hf O O O Hf O Hf Hf O O O O O Hf Hf Hf O O O Hf Hf O O Hf O Hf O O O Hf O Hf O O O O Hf O Hf O O O O O Ti O O Ti O Eu Eu Ti O Ti O O O Ti O O Ti O O", "tags": "01101111001111000100001000001101110101111011110100001100111001111000101021211221222121121211111111222211122221221211122112212211122222112112221111111111111111111111111", "positions_angstrom": [[9.99, 1.163, 5.278], [6.623, 1.055, 10.843], [10.798, 6.836, 16.576], [6.334, 0.602, 7.068], [10.447, 8.508, 9.203], [7.782, 7.21, 15.347], [10.506, 4.338, 13.73], [0.393, 9.643, 11.416], [8.33, 4.993, 7.771], [7.31, 4.896, 9.035], [10.442, 1.672, 9.158], [4.158, 8.75, 9.658], [8.25, 9.516, 10.769], [0.206, 2.869, 10.224], [10.016, 8.405, 7.659], [2.273, 7.023, 6.888], [2.165, 5.665, 5.99], [6.903, 8.62, 15.432], [5.89, 4.426, 8.355], [10.462, 2.546, 6.068], [2.137, 4.033, 8.06], [7.879, 7.685, 5.845], [4.119, 3.943, 11.144], [8.198, 4.75, 6.154], [9.816, 9.944, 7.158], [5.176, 10.099, 6.516], [4.969, 8.501, 6.738], [7.59, 0.715, 6.05], [7.813, 0.568, 14.014], [6.879, 6.346, 9.639], [8.616, 7.689, 7.283], [4.464, 2.471, 10.534], [9.992, 4.29, 10.54], [9.364, 9.379, 11.974], [2.608, 6.528, 8.414], [8.38, 4.272, 10.15], [9.007, 10.452, 5.833], [3.66, 3.698, 12.667], [2.922, 4.737, 10.405], [7.686, 0.284, 9.889], [4.447, 0.449, 12.354], [3.49, 7.952, 6.294], [5.87, 6.552, 10.906], [9.468, 8.048, 12.85], [8.957, 1.198, 9.548], [1.8, 0.964, 13.439], [8.546, 9.016, 5.082], [10.028, 4.596, 12.154], [6.987, 0.029, 8.433], [0.841, 7.789, 6.938], [8.214, 6.169, 5.311], [1.482, 3.083, 5.707], [4.651, 7.612, 10.701], [4.991, 0.966, 10.936], [6.249, 7.796, 6.0], [5.566, 3.624, 6.956], [2.002, 5.194, 9.18], [7.199, 9.512, 16.746], [1.04, 0.492, 9.304], [2.477, 4.132, 6.475], [10.492, 2.224, 7.65], [2.312, 4.818, 18.174], [4.587, 10.304, 9.864], [2.518, 8.861, 9.784], [5.371, 4.986, 11.159], [5.664, 2.043, 7.268], [4.088, 3.887, 6.328], [4.992, 8.235, 8.327], [1.033, 9.491, 9.934], [6.736, 4.058, 5.907], [0.455, 5.362, 9.728], [9.41, 3.754, 5.724], [3.943, 1.108, 21.881], [6.63, 10.039, 18.507], [2.531, 6.365, 22.366], [8.704, 0.998, 15.299], [3.072, 9.852, 20.206], [9.152, 2.866, 23.845], [9.154, 9.862, 23.846], [7.95, 6.322, 20.332], [1.416, 1.116, 22.08], [6.667, 4.617, 22.081], [1.094, 9.866, 23.892], [6.539, 6.224, 18.805], [10.448, 1.115, 23.472], [10.163, 4.178, 16.938], [5.327, 8.237, 15.343], [2.532, 9.865, 22.366], [3.965, 2.96, 15.412], [9.153, 6.367, 23.848], [6.736, 1.79, 13.857], [9.294, 4.411, 19.849], [7.818, 3.078, 20.271], [8.388, 1.973, 17.715], [7.942, 4.732, 18.219], [3.378, 6.058, 15.2], [3.95, 8.047, 19.758], [6.815, 2.869, 18.571], [9.195, 8.11, 21.888], [3.902, 9.863, 23.839], [9.196, 1.111, 21.889], [1.093, 2.866, 23.893], [1.33, 6.857, 18.297], [7.997, 9.592, 19.921], [9.04, 5.933, 16.624], [6.668, 1.118, 22.08], [3.942, 4.612, 21.882], [1.414, 4.615, 22.078], [5.195, 8.115, 23.467], [4.998, 6.311, 20.087], [7.783, 9.866, 22.373], [2.53, 2.866, 22.365], [9.981, 2.903, 14.222], [6.341, 2.866, 23.894], [8.266, 7.286, 18.003], [2.542, 6.519, 20.174], [0.48, 8.471, 19.027], [5.195, 1.114, 23.466], [10.448, 4.615, 23.472], [1.238, 3.126, 17.848], [3.008, 2.882, 20.243], [1.417, 8.114, 22.079], [6.668, 8.117, 22.082], [3.68, 4.742, 19.75], [5.195, 4.615, 23.466], [6.342, 6.365, 23.894], [3.222, 7.637, 17.836], [10.747, 0.828, 14.607], [5.79, 8.32, 18.979], [7.782, 2.866, 22.372], [3.9, 2.863, 23.836], [3.902, 6.366, 23.837], [1.095, 6.364, 23.892], [10.447, 8.114, 23.471], [0.487, 1.829, 16.401], [9.221, 7.965, 19.703], [3.944, 8.111, 21.881], [2.884, 1.845, 17.917], [7.143, 9.613, 14.164], [9.192, 4.614, 21.889], [7.782, 6.366, 22.374], [6.342, 9.868, 23.893], [3.851, 1.1, 19.667], [5.362, 4.215, 18.841], [9.084, 10.771, 12.948], [2.563, 8.643, 13.467], [5.629, 6.145, 17.018], [3.748, 10.646, 15.302], [3.177, 10.297, 13.551], [1.562, 4.613, 14.039], [5.581, 4.593, 14.236], [4.132, 1.238, 16.62], [4.578, 10.473, 17.967], [7.5, 5.754, 13.62], [0.716, 7.643, 14.253], [4.315, 7.09, 16.317], [6.69, 7.007, 12.187], [9.155, 2.65, 16.24], [0.332, 9.519, 15.143], [10.707, 3.118, 19.452], [10.321, 6.037, 19.319], [3.457, 4.361, 14.333], [5.864, 2.075, 16.765], [5.881, 1.31, 19.487], [6.088, 3.055, 15.075], [9.655, 5.545, 14.504], [7.713, 3.864, 15.63]]}, "run_times": ["melt and quench of 2 cells with the learned potential PET-MAD, 64 runs (167 atoms): 2,162 to 5,588 s each on 4 vCPUs (AMD EPYC, Intel Xeon).", "r²SCAN relaxation in VASP, 128 runs (167 atoms): 905 to 18,581 s each on 16 vCPUs (AMD EPYC, Intel Xeon).", "HSE06 single point in VASP, 4 runs (167 atoms): 1,545 to 2,309 s each on 16 vCPUs (AMD EPYC)."]}